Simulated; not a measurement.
{"formula": "La2Ni4GaSb3", "space_group": "P-4m2", "property": "Bader charges", "method": {"name": "r²SCAN, with Bader's analysis of the density", "program": "our DFT code", "known_error": "In our tests on over 100 crystals, our DFT code's and VASP's mean charges of an element differed by 0.01 e in the median, and by about 0.3 e at most, in perchlorates, where our DFT code's match a calculation with all the electrons."}, "notes": ["Sites are numbered by element in the order of the structure's list, and are given only where an element's atoms differ by 0.05 e or more.", "A Bader charge is not an oxidation state: in a salt it's usually smaller, and in an alloy it also counts how the atoms share the space.", "Our own script averages the atoms' charges, and gives any maximum of the density on a bond between two like atoms of a non-metal or metalloid to those atoms.", "Electrons between the atoms, as in an electride, count as an atom's unless the density has a maximum there.", "The values leave out spin–orbit coupling."], "structure": {"cell": {"a": 4.368, "c": 10.149}, "sites": [["La", "2g", 0, 0.5, 0.2477], ["Ni", "1a", 0, 0, 0], ["Ni", "1b", 0.5, 0.5, 0], ["Ni", "2g", 0, 0.5, 0.6204], ["Ga", "1c", 0.5, 0.5, 0.5], ["Sb", "1d", 0, 0, 0.5], ["Sb", "2g", 0, 0.5, 0.8705]], "relaxed_in": "r²SCAN", "starting_structure": "a calculated one from the Alexandria database"}, "values": {"mean_charges_e": {"La": 1.52, "Ni": -0.44, "Ga": -0.02, "Sb": -0.42}, "charges_of_unlike_sites_e": {"Ni1": -0.32, "Ni2": -0.31, "Ni3": -0.56, "Sb1": -0.29, "Sb2": -0.49}, "mean_basin_volumes_Å3": {"La": 21.7, "Ni": 15.4, "Ga": 17.1, "Sb": 23.9}}, "ground_state": {"method": "r²SCAN", "program": "our DFT code", "energy_above_hull_meV_per_atom": 26, "magnetic_order": "none"}, "run_times": {"this_property": ["Our DFT code, r²SCAN single point with Bader charges (10 atoms, 486 k-points): 64 s on 4 vCPUs (AMD EPYC)."]}}